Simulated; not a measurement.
{"series": "H₂O splitting across the bonds of amorphous ZrSiO₄", "what_changes": "the bond", "about": "These values are gathered from the members' own records, and the series may have further members that aren't given here. A pair of members is compared in the methods that have both. The methods disagree on it if two put it in opposite orders, each by more than any stated margin, and it's otherwise too close to tell if one is within that margin. Signs are counted likewise. A percentage is null where the mean size is within the margin. Agreement between methods doesn't show that they're right.", "quantities": [{"quantity": "the lowest top over the free gas, in eV", "methods_and_checks": ["Plane-wave PAW DFT in VASP 6.6.1, at Γ, in periodic amorphous cells with no surface, which a learned potential quenched or annealed and DFT relaxed. The learned potential PET-MAD searched the bonds, and r²SCAN+rVV10 repeated a few. The other methods are single points at its structures. A molecule H–Y splits across a bond M–X, to give M–Y and X–H. It reacts, with no second one to help it, and energies have no zero-point term. A top is a path's highest saddle, and its barrier counts from the lowest minimum found before it, inside the film. A lowest value is among the few bonds that DFT repeated, and a typical one is a mean over about three near the potential's median. Energies over the free gas include the strain of making room in a cell of fixed volume, which a surface would spare, and which can outweigh the bonds' own energies in a dense film or for a large molecule. At a metal, Y usually ends among several cations, of which M is only one and needn't be the nearest, so a film's different bonds can give much the same products. In a silicate X may have no second Si, so that the reaction there cuts no bridge between two Si. These reactions missed our thin check against measurements: the lowest energies of reaction were about 1.1 eV (530%) too low, the measured ones lay between our lowest and typical ones, and one of three orders was wrong. In small molecules all four functionals put such tops about 0.2 eV (15%) under CCSD(T)'s, so their agreement doesn't bound the error. A typical value is also unsure by about 0.2 eV (11 to 27%), from the choice of bonds. In films with a metal, a harder search moved values by up to 0.4 eV (about half their size), and a large molecule's typical ones by far more."], "members": [{"member": "Si–O", "r²SCAN+rVV10": -0.07, "r²SCAN": 0.18, "rev-vdW-DF2": 0.08, "PBE0-D3(BJ)": 0.03}, {"member": "Zr–O", "note": "M and X stay bonded.", "r²SCAN+rVV10": -1.01, "r²SCAN": -0.75, "rev-vdW-DF2": -0.81, "PBE0-D3(BJ)": -0.81}], "agreement": {"margin": 0.1, "all methods": {"on_each_member's_sign": {"agree": 1, "disagree": 0, "too_close_to_tell": 1}, "on_each_pair's_order": {"agree": 1, "disagree": 0}}, "r²SCAN against r²SCAN+rVV10": {"on_each_member's_sign": {"agree": 1, "disagree": 0, "too_close_to_tell": 1}, "on_each_pair's_order": {"agree": 1, "disagree": 0}, "mean_difference": 0.255, "mean_absolute_difference_as_percent_of_the_mean_size": 47.2, "mean_absolute_difference_in_changes_between_members_as_percent_of_their_mean_size": 1.1}, "rev-vdW-DF2 against r²SCAN+rVV10": {"on_each_member's_sign": {"agree": 1, "disagree": 0, "too_close_to_tell": 1}, "on_each_pair's_order": {"agree": 1, "disagree": 0}, "mean_difference": 0.175, "mean_absolute_difference_as_percent_of_the_mean_size": 32.4, "mean_absolute_difference_in_changes_between_members_as_percent_of_their_mean_size": 5.3}, "PBE0-D3(BJ) against r²SCAN+rVV10": {"on_each_member's_sign": {"agree": 1, "disagree": 0, "too_close_to_tell": 1}, "on_each_pair's_order": {"agree": 1, "disagree": 0}, "mean_difference": 0.15, "mean_absolute_difference_as_percent_of_the_mean_size": 27.8, "mean_absolute_difference_in_changes_between_members_as_percent_of_their_mean_size": 10.6}}}, {"quantity": "the barrier at the bond with the lowest top, in eV", "methods_and_checks": ["Plane-wave PAW DFT in VASP 6.6.1, at Γ, in periodic amorphous cells with no surface, which a learned potential quenched or annealed and DFT relaxed. The learned potential PET-MAD searched the bonds, and r²SCAN+rVV10 repeated a few. The other methods are single points at its structures. A molecule H–Y splits across a bond M–X, to give M–Y and X–H. It reacts, with no second one to help it, and energies have no zero-point term. A top is a path's highest saddle, and its barrier counts from the lowest minimum found before it, inside the film. A lowest value is among the few bonds that DFT repeated, and a typical one is a mean over about three near the potential's median. Energies over the free gas include the strain of making room in a cell of fixed volume, which a surface would spare, and which can outweigh the bonds' own energies in a dense film or for a large molecule. At a metal, Y usually ends among several cations, of which M is only one and needn't be the nearest, so a film's different bonds can give much the same products. In a silicate X may have no second Si, so that the reaction there cuts no bridge between two Si. These reactions missed our thin check against measurements: the lowest energies of reaction were about 1.1 eV (530%) too low, the measured ones lay between our lowest and typical ones, and one of three orders was wrong. In small molecules all four functionals put such tops about 0.2 eV (15%) under CCSD(T)'s, so their agreement doesn't bound the error. A typical value is also unsure by about 0.2 eV (11 to 27%), from the choice of bonds. In films with a metal, a harder search moved values by up to 0.4 eV (about half their size), and a large molecule's typical ones by far more."], "members": [{"member": "Si–O", "r²SCAN+rVV10": 0.72, "r²SCAN": 0.71, "rev-vdW-DF2": 0.8, "PBE0-D3(BJ)": 0.68}, {"member": "Zr–O", "note": "M and X stay bonded.", "r²SCAN+rVV10": 0.39, "r²SCAN": 0.4, "rev-vdW-DF2": 0.33, "PBE0-D3(BJ)": 0.46}], "agreement": {"margin": 0.1, "all methods": {"on_each_member's_sign": {"agree": 2, "disagree": 0}, "on_each_pair's_order": {"agree": 1, "disagree": 0}}, "r²SCAN against r²SCAN+rVV10": {"on_each_member's_sign": {"agree": 2, "disagree": 0}, "on_each_pair's_order": {"agree": 1, "disagree": 0}, "mean_difference": 0.0, "mean_absolute_difference_as_percent_of_the_mean_size": 1.8, "mean_absolute_difference_in_changes_between_members_as_percent_of_their_mean_size": 6.1}, "rev-vdW-DF2 against r²SCAN+rVV10": {"on_each_member's_sign": {"agree": 2, "disagree": 0}, "on_each_pair's_order": {"agree": 1, "disagree": 0}, "mean_difference": 0.01, "mean_absolute_difference_as_percent_of_the_mean_size": 12.6, "mean_absolute_difference_in_changes_between_members_as_percent_of_their_mean_size": 42.4}, "PBE0-D3(BJ) against r²SCAN+rVV10": {"on_each_member's_sign": {"agree": 2, "disagree": 0}, "on_each_pair's_order": {"agree": 1, "disagree": 0}, "mean_difference": 0.015, "mean_absolute_difference_as_percent_of_the_mean_size": 9.9, "mean_absolute_difference_in_changes_between_members_as_percent_of_their_mean_size": 33.3}}}, {"quantity": "the lowest energy of reaction, in eV", "methods_and_checks": ["Plane-wave PAW DFT in VASP 6.6.1, at Γ, in periodic amorphous cells with no surface, which a learned potential quenched or annealed and DFT relaxed. The learned potential PET-MAD searched the bonds, and r²SCAN+rVV10 repeated a few. The other methods are single points at its structures. A molecule H–Y splits across a bond M–X, to give M–Y and X–H. It reacts, with no second one to help it, and energies have no zero-point term. A top is a path's highest saddle, and its barrier counts from the lowest minimum found before it, inside the film. A lowest value is among the few bonds that DFT repeated, and a typical one is a mean over about three near the potential's median. Energies over the free gas include the strain of making room in a cell of fixed volume, which a surface would spare, and which can outweigh the bonds' own energies in a dense film or for a large molecule. At a metal, Y usually ends among several cations, of which M is only one and needn't be the nearest, so a film's different bonds can give much the same products. In a silicate X may have no second Si, so that the reaction there cuts no bridge between two Si. These reactions missed our thin check against measurements: the lowest energies of reaction were about 1.1 eV (530%) too low, the measured ones lay between our lowest and typical ones, and one of three orders was wrong. In small molecules all four functionals put such tops about 0.2 eV (15%) under CCSD(T)'s, so their agreement doesn't bound the error. A typical value is also unsure by about 0.2 eV (11 to 27%), from the choice of bonds. In films with a metal, a harder search moved values by up to 0.4 eV (about half their size), and a large molecule's typical ones by far more."], "members": [{"member": "Si–O", "note": "M and X stay bonded.", "r²SCAN+rVV10": -0.95, "r²SCAN": -0.69, "rev-vdW-DF2": -0.82, "PBE0-D3(BJ)": -0.82}, {"member": "Zr–O", "note": "M and X stay bonded.", "r²SCAN+rVV10": -1.56, "r²SCAN": -1.3, "rev-vdW-DF2": -1.31, "PBE0-D3(BJ)": -1.47}], "agreement": {"margin": 0.1, "all methods": {"on_each_member's_sign": {"agree": 2, "disagree": 0}, "on_each_pair's_order": {"agree": 1, "disagree": 0}}, "r²SCAN against r²SCAN+rVV10": {"on_each_member's_sign": {"agree": 2, "disagree": 0}, "on_each_pair's_order": {"agree": 1, "disagree": 0}, "mean_difference": 0.26, "mean_absolute_difference_as_percent_of_the_mean_size": 20.7, "mean_absolute_difference_in_changes_between_members_as_percent_of_their_mean_size": 0.0}, "rev-vdW-DF2 against r²SCAN+rVV10": {"on_each_member's_sign": {"agree": 2, "disagree": 0}, "on_each_pair's_order": {"agree": 1, "disagree": 0}, "mean_difference": 0.19, "mean_absolute_difference_as_percent_of_the_mean_size": 15.1, "mean_absolute_difference_in_changes_between_members_as_percent_of_their_mean_size": 19.7}, "PBE0-D3(BJ) against r²SCAN+rVV10": {"on_each_member's_sign": {"agree": 2, "disagree": 0}, "on_each_pair's_order": {"agree": 1, "disagree": 0}, "mean_difference": 0.11, "mean_absolute_difference_as_percent_of_the_mean_size": 8.8, "mean_absolute_difference_in_changes_between_members_as_percent_of_their_mean_size": 6.6}}}, {"quantity": "a typical top over the free gas, in eV", "methods_and_checks": ["Plane-wave PAW DFT in VASP 6.6.1, at Γ, in periodic amorphous cells with no surface, which a learned potential quenched or annealed and DFT relaxed. The learned potential PET-MAD searched the bonds, and r²SCAN+rVV10 repeated a few. The other methods are single points at its structures. A molecule H–Y splits across a bond M–X, to give M–Y and X–H. It reacts, with no second one to help it, and energies have no zero-point term. A top is a path's highest saddle, and its barrier counts from the lowest minimum found before it, inside the film. A lowest value is among the few bonds that DFT repeated, and a typical one is a mean over about three near the potential's median. Energies over the free gas include the strain of making room in a cell of fixed volume, which a surface would spare, and which can outweigh the bonds' own energies in a dense film or for a large molecule. At a metal, Y usually ends among several cations, of which M is only one and needn't be the nearest, so a film's different bonds can give much the same products. In a silicate X may have no second Si, so that the reaction there cuts no bridge between two Si. These reactions missed our thin check against measurements: the lowest energies of reaction were about 1.1 eV (530%) too low, the measured ones lay between our lowest and typical ones, and one of three orders was wrong. In small molecules all four functionals put such tops about 0.2 eV (15%) under CCSD(T)'s, so their agreement doesn't bound the error. A typical value is also unsure by about 0.2 eV (11 to 27%), from the choice of bonds. In films with a metal, a harder search moved values by up to 0.4 eV (about half their size), and a large molecule's typical ones by far more."], "members": [{"member": "Si–O", "note": "It's over 3 bonds. M and X stay bonded at 2 of them. A doubt at one of them: The path's stretches weren't all joined by saddles' own descents, so it may have a further hump.", "r²SCAN+rVV10": 1.09, "r²SCAN": 1.35, "rev-vdW-DF2": 1.21, "PBE0-D3(BJ)": 1.22}, {"member": "Zr–O", "note": "It's over 3 bonds. M and X stay bonded at 3 of them. A doubt at one of them: The path's own end is only 0.11 eV under its top, so the way on to the products' lowest form may pass higher. A doubt at one of them: With the gas taken from the path's start, the film relaxes to a form 0.11 eV over its first, so energies over the bare film may be too high by as much, and the barrier off by as much.", "r²SCAN+rVV10": 1.16, "r²SCAN": 1.42, "rev-vdW-DF2": 1.29, "PBE0-D3(BJ)": 1.28}], "agreement": {"margin": 0.1, "all methods": {"on_each_member's_sign": {"agree": 2, "disagree": 0}, "on_each_pair's_order": {"agree": 0, "disagree": 0, "too_close_to_tell": 1}}, "r²SCAN against r²SCAN+rVV10": {"on_each_member's_sign": {"agree": 2, "disagree": 0}, "on_each_pair's_order": {"agree": 0, "disagree": 0, "too_close_to_tell": 1}, "mean_difference": 0.26, "mean_absolute_difference_as_percent_of_the_mean_size": 23.1, "mean_absolute_difference_in_changes_between_members_as_percent_of_their_mean_size": null}, "rev-vdW-DF2 against r²SCAN+rVV10": {"on_each_member's_sign": {"agree": 2, "disagree": 0}, "on_each_pair's_order": {"agree": 0, "disagree": 0, "too_close_to_tell": 1}, "mean_difference": 0.125, "mean_absolute_difference_as_percent_of_the_mean_size": 11.1, "mean_absolute_difference_in_changes_between_members_as_percent_of_their_mean_size": null}, "PBE0-D3(BJ) against r²SCAN+rVV10": {"on_each_member's_sign": {"agree": 2, "disagree": 0}, "on_each_pair's_order": {"agree": 0, "disagree": 0, "too_close_to_tell": 1}, "mean_difference": 0.125, "mean_absolute_difference_as_percent_of_the_mean_size": 11.1, "mean_absolute_difference_in_changes_between_members_as_percent_of_their_mean_size": null}}}, {"quantity": "a typical energy of reaction, in eV", "methods_and_checks": ["Plane-wave PAW DFT in VASP 6.6.1, at Γ, in periodic amorphous cells with no surface, which a learned potential quenched or annealed and DFT relaxed. The learned potential PET-MAD searched the bonds, and r²SCAN+rVV10 repeated a few. The other methods are single points at its structures. A molecule H–Y splits across a bond M–X, to give M–Y and X–H. It reacts, with no second one to help it, and energies have no zero-point term. A top is a path's highest saddle, and its barrier counts from the lowest minimum found before it, inside the film. A lowest value is among the few bonds that DFT repeated, and a typical one is a mean over about three near the potential's median. Energies over the free gas include the strain of making room in a cell of fixed volume, which a surface would spare, and which can outweigh the bonds' own energies in a dense film or for a large molecule. At a metal, Y usually ends among several cations, of which M is only one and needn't be the nearest, so a film's different bonds can give much the same products. In a silicate X may have no second Si, so that the reaction there cuts no bridge between two Si. These reactions missed our thin check against measurements: the lowest energies of reaction were about 1.1 eV (530%) too low, the measured ones lay between our lowest and typical ones, and one of three orders was wrong. In small molecules all four functionals put such tops about 0.2 eV (15%) under CCSD(T)'s, so their agreement doesn't bound the error. A typical value is also unsure by about 0.2 eV (11 to 27%), from the choice of bonds. In films with a metal, a harder search moved values by up to 0.4 eV (about half their size), and a large molecule's typical ones by far more."], "members": [{"member": "Si–O", "note": "It's over 3 bonds. M and X stay bonded at 2 of them.", "r²SCAN+rVV10": 0.15, "r²SCAN": 0.43, "rev-vdW-DF2": 0.27, "PBE0-D3(BJ)": 0.3}, {"member": "Zr–O", "note": "It's over 3 bonds. M and X stay bonded at 3 of them. A doubt at one of them: With the gas taken from the path's start, the film relaxes to a form 0.11 eV over its first, so energies over the bare film may be too high by as much, and the barrier off by as much.", "r²SCAN+rVV10": 0.52, "r²SCAN": 0.79, "rev-vdW-DF2": 0.69, "PBE0-D3(BJ)": 0.66}], "agreement": {"margin": 0.1, "all methods": {"on_each_member's_sign": {"agree": 2, "disagree": 0}, "on_each_pair's_order": {"agree": 1, "disagree": 0}}, "r²SCAN against r²SCAN+rVV10": {"on_each_member's_sign": {"agree": 2, "disagree": 0}, "on_each_pair's_order": {"agree": 1, "disagree": 0}, "mean_difference": 0.275, "mean_absolute_difference_as_percent_of_the_mean_size": 82.1, "mean_absolute_difference_in_changes_between_members_as_percent_of_their_mean_size": 2.7}, "rev-vdW-DF2 against r²SCAN+rVV10": {"on_each_member's_sign": {"agree": 2, "disagree": 0}, "on_each_pair's_order": {"agree": 1, "disagree": 0}, "mean_difference": 0.145, "mean_absolute_difference_as_percent_of_the_mean_size": 43.3, "mean_absolute_difference_in_changes_between_members_as_percent_of_their_mean_size": 13.5}, "PBE0-D3(BJ) against r²SCAN+rVV10": {"on_each_member's_sign": {"agree": 2, "disagree": 0}, "on_each_pair's_order": {"agree": 1, "disagree": 0}, "mean_difference": 0.145, "mean_absolute_difference_as_percent_of_the_mean_size": 43.3, "mean_absolute_difference_in_changes_between_members_as_percent_of_their_mean_size": 2.7}}}]}